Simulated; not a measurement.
{"formula": "Ca2Fe2O5", "space_group": "Ima2", "property": "band gap", "method": {"name": "HSE06, without phonons or spin–orbit coupling", "program": "dft", "known_error": "In our tests on 44 magnetic insulators of 3d metals, HSE06 missed the measured gap, mostly an edge of absorption, by 0.7 eV on average, and was usually too wide."}, "notes": ["Whether the gap is direct is judged in the zone of the magnetic cell, which is twice as large as the crystal's primitive cell and folds its bands.", "Excitations within a partly filled d shell can absorb light far below this gap.", "The remaining notes are on the crystal's structure and ground state.", "r²SCAN+U can choose the wrong magnetic order, or give one to a crystal that really has none."], "values": {"band_gap_eV": 3.22, "gap_type": "indirect", "least_direct_gap_eV": 3.33, "sizes_of_the_largest_moments_within_atomic_spheres_μB": {"Fe": 3.92, "O": 0.12}}, "measured": ["Measured on Ca2Fe2O5 (Pnma): ordered moment 4.5 μB (for Fe, 4.2 K)."], "structure": {"cell": {"a": 14.662, "b": 5.623, "c": 5.425}, "sites": [["Ca", "8c", 0.107, 0.0264, 0], ["Fe", "4a", 0, 0, 0.4863], ["Fe", "4b", 0.25, 0.5679, 0.0356], ["O", "4b", 0.25, 0.6236, 0.3852], ["O", "8c", 0.0158, 0.7455, 0.2377], ["O", "8c", 0.1405, 0.0738, 0.4543]], "relaxed_in": "r²SCAN+U (U = 2.5 eV on Fe)", "starting_structure": "a calculated one from the Materials Project"}, "ground_state": {"method": "r²SCAN+U", "program": "dft", "energy_above_hull_meV_per_atom": 0, "band_gap_eV": 2.18, "magnetic_order": "antiferromagnetic"}, "run_times": {"this_property": ["HSE06 single point with band energies (36 atoms, 18 k-points, bands at 6 k-points, spin-polarised): 1.9 min on 16 vCPUs (AMD EPYC)."]}}